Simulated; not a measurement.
{"what": "The passage of one Mo atom through monolayer 1H-MoS₂ with two S vacancies, one in each face and as close as they can be, at 2% biaxial tension.", "series": ["Metals through monolayer 1H-MoS₂ with two S vacancies, one in each face and as close as they can be, at 2% biaxial tension (the metal changes)", "Mo through monolayer 1H-MoS₂ with two S vacancies, one in each face and as close as they can be, under biaxial tension (the strain changes)"], "method": "Plane-wave PAW DFT in our DFT code, with a smooth cutoff about 450 eV, Gaussian smearing of 0.01 eV, a dipole correction and a search for lower electronic states at each minimum and top. Structures, and every value that names no other method, are from r²SCAN+rVV10 on Γ alone, at its own lattice constant. The values of HSE06+rVV10, rev-vdW-DF2, RPBE are single points at those structures, and not their own minima or saddles. HSE06's rVV10 has our DFT code's own fitted damping. RPBE has no dispersion. Each value under energies includes the change that r²SCAN+rVV10 gave on a Γ-centred 3×3 k-mesh. The periodic cell is neutral, with one guest, and the sheet free-standing, with no substrate, metal film or field. Energies are static, with no zero-point or thermal terms, and with collinear spin and no spin–orbit coupling.", "search": "The learned potential PET-MAD-S 1.6 proposed the structures: it dropped the atom on up to ten spots of each face (or of one, where they're alike) and put it at 16 random places in the sheet, all within 2.5 Å of the defect's middle, and relaxed 11 ways through, of which 2 had their minima relaxed in DFT. The minima and tops given here were then relaxed in r²SCAN+rVV10, with every atom free and the cell fixed, the tops by a climbing elastic band. The atom was also dropped into the widest channel in r²SCAN+rVV10 itself. The path is the lowest over all those hops, which may be joined through copies by symmetry. Hops that looked far lower than the highest weren't climbed. No path was tried on which the atom stays behind in place of one of the sheet's, so a lower route may exist.", "lab_check": "The barriers are unchecked, as we found no measured one for a metal's passage through a known opening. Against related measurements, mostly on supported sheets or bulk crystals, r²SCAN+rVV10 missed two of our marks. Taking a top under the free atom's energy plus 0.3 eV as passable, it gave 4 of 5 reported outcomes (3 of them inferred with DFT's help), but not the only one that was blocked, Au at bilayer silica. For K on graphene it gave a binding 46% (0.46 eV) stronger, and a height just over 7% lower, than those on graphite, against marks of 25% and 7%. It met our marks on 6 bond lengths in graphene's holes (1.2% off on average; 4 are EXAFS fits of N-doped carbon powders) and on adatoms' sites and magnetism (5 of 6 right, but not Co's site).", "known_errors": "The search can miss a lower path or minimum. A second one, with other random starts and twice the effort, moved 5 of 58 random cases' barriers by over 0.1 eV: one down by 0.4 eV (53%), and four up by 8 to 14%. Another learned potential led DFT to a barrier over 0.1 eV lower in 2 of 27 (by 4 to 5%), and to such a deeper minimum in 1 of 28 (by 7% of its binding). Cells about twice as large moved 10 barriers by 0.05 eV on average (1.5% of their mean, but 45% of the smallest), and their binding energies by up to 7%, though the cases that depend most on the k-mesh weren't among them. In 4 cases VASP, on the same structures, differed by up to 0.02 eV in the barrier (at most 8%) and up to 0.13 eV in the binding energy (29% of that one).", "definitions": "A minimum counts if the guest has pulled none of the sheet's atoms from its place and lies within 3.3 Å of the defect's axis, or else only where no other was found. A landing is the lowest such one that an atom dropped from that side relaxed into, which can lie within the sheet, or at which the proposed paths stopped at over 2.1 Å from the middle on that side, if the way from there has the same top. A barrier is the path's top over that landing, so it leaves out the energy to get away again afterwards. The binding energy is the free atom's and the empty sheet's, less that of the deepest minimum that counts, which needn't lie on the path. A height is over the sheet's middle plane, as that lies about the atom. The solid metal is bcc Mo.", "empty_sheet": {"cell": "Mo27S52", "unstrained_lattice_constant_A": 3.172, "faces_are_alike": true, "widest_straight_channel_radius_to_the_nuclei_A": 1.77, "cell_moment_muB": {"r²SCAN+rVV10": 0.0, "HSE06+rVV10": 0.0, "rev-vdW-DF2": 0.0, "RPBE": 0.0}, "highest_filled_and_lowest_empty_level_from_the_upper_vacuum_eV": {"r²SCAN+rVV10": [-5.95, -5.02], "HSE06+rVV10": [-6.26, -4.85]}, "about": "This is the lowest form that was found from starts near the plain cut. One whose atoms have hopped to other sites could be lower.", "largest_move_as_the_opening_relaxed_A": 0.18}, "free_atom_moment_muB": {"r²SCAN+rVV10": 6.0, "HSE06+rVV10": 6.0, "rev-vdW-DF2": 6.0, "RPBE": 6.0}, "outcome": "In r²SCAN+rVV10 the opening holds the atom 2.6 eV more tightly than the perfect sheet does, so getting away costs more than passing.", "energies": {"barrier_from_above_eV": {"r²SCAN+rVV10": 1.93, "HSE06+rVV10": 1.8, "rev-vdW-DF2": 1.9, "RPBE": 2.08}, "binding_energy_eV": {"r²SCAN+rVV10": 4.06, "HSE06+rVV10": 4.3, "rev-vdW-DF2": 4.84, "RPBE": 3.6}, "top_over_the_free_atom_eV": {"r²SCAN+rVV10": -2.13, "HSE06+rVV10": -2.5, "rev-vdW-DF2": -2.95, "RPBE": -1.52}, "deepest_minimum_over_the_solid_metal_eV": {"r²SCAN+rVV10": 1.93}, "top_over_the_solid_metal_eV": {"r²SCAN+rVV10": 3.86}, "deepest_minimum_over_an_adatom_on_the_perfect_sheet_eV": {"r²SCAN+rVV10": -2.65, "HSE06+rVV10": -2.82, "rev-vdW-DF2": -2.94, "RPBE": -2.58}, "top_over_an_adatom_on_the_perfect_sheet_eV": {"r²SCAN+rVV10": -0.72, "HSE06+rVV10": -1.02, "rev-vdW-DF2": -1.04, "RPBE": -0.5}}, "agreement": {"barrier_from_above": "The 4 functionals span 0.28 eV (15% of r²SCAN+rVV10's value), and agree on the sign.", "binding_energy": "The 4 functionals span 1.24 eV (31% of r²SCAN+rVV10's value), and agree on the sign.", "top_over_the_free_atom": "The 4 functionals span 1.43 eV (67% of r²SCAN+rVV10's value), and agree on the sign."}, "rates": {"about": "log₁₀ of the passages a second of an atom at the upper landing, by Arrhenius's law with an assumed, and not calculated, attempt frequency of 10¹³ per second. It leaves out getting away on the far side, and the atom's leaving by easier ways.", "at_100_C": {"r²SCAN+rVV10": -13.1, "HSE06+rVV10": -11.3, "rev-vdW-DF2": -12.7, "RPBE": -15.1, "spread_in_decades": 3.8}, "at_400_C": {"r²SCAN+rVV10": -1.4, "HSE06+rVV10": -0.5, "rev-vdW-DF2": -1.2, "RPBE": -2.6, "spread_in_decades": 2.1}}, "landing_from_above": {"height_A": 1.43, "nearest_neighbours_A": {"Mo": [2.39, 2.39, 2.65], "S": [2.62, 2.62]}, "guest_hirshfeld_moment_muB": 0.0, "guest_bader_charge_e": 0.38, "largest_move_of_a_sheet_atom_A": 0.38, "cell_moment_muB": {"r²SCAN+rVV10": 0.0, "HSE06+rVV10": 0.0, "rev-vdW-DF2": 0.0, "RPBE": 0.0}, "highest_filled_and_lowest_empty_level_from_the_upper_vacuum_eV": {"r²SCAN+rVV10": [-5.53, -4.8], "HSE06+rVV10": [-5.81, -4.68]}}, "top_of_the_path": {"height_A": -0.39, "nearest_neighbours_A": {"Mo": [2.21, 2.21, 2.72, 2.82], "S": [2.71, 2.72]}, "guest_hirshfeld_moment_muB": 0.0, "guest_bader_charge_e": 0.25, "largest_move_of_a_sheet_atom_A": 0.72, "cell_moment_muB": {"r²SCAN+rVV10": 0.0, "HSE06+rVV10": 0.0, "rev-vdW-DF2": 0.0, "RPBE": 0.0}, "highest_filled_and_lowest_empty_level_from_the_upper_vacuum_eV": {"r²SCAN+rVV10": [-5.95, -5.33], "HSE06+rVV10": [-6.26, -5.12]}, "energy_of_bending_the_sheet_alone_eV": 2.86}, "path": {"about": "From above to below, in r²SCAN+rVV10, without the finer mesh. Energies count from the landing from above, and the images' include the smearing's entropy.", "steps": [{"minimum_eV": 0.0, "height_A": 1.43, "nearest_neighbours_A": {"Mo": [2.39, 2.39, 2.65], "S": [2.62, 2.62]}}, {"hop": "climbed", "top_eV": 1.94, "images_height_A": [1.43, 1.47, 1.44, 1.08, 0.39, -0.39, -1.32, -1.48, -1.43], "images_eV": [0.0, 0.23, 0.03, 0.58, 1.94, 1.94, 0.08, 0.23, 0.0], "images_cell_moment_muB": [0, 0, 0, 0, 0, 0, 0, 0, 0], "its_dips_relaxed": [{"minimum_eV": 0.0, "height_A": 1.43, "nearest_neighbours_A": {"Mo": [2.39, 2.39, 2.65], "S": [2.62, 2.62]}}, {"minimum_eV": 0.0, "height_A": -1.43, "nearest_neighbours_A": {"Mo": [2.39, 2.39, 2.65], "S": [2.62, 2.62]}}]}, {"minimum_eV": 0.0, "height_A": -1.43, "nearest_neighbours_A": {"Mo": [2.39, 2.39, 2.65], "S": [2.62, 2.62]}}], "crosses_this_far_from_the_axis_A": 1.0, "higher_paths_tops_eV": [2.36]}, "structures": {"about": "Cartesian positions in Å, from r²SCAN+rVV10, of the guest and of 24 of the sheet's atoms about its way.", "cell": [[14.561, 8.407, 0.0], [-14.561, 8.407, 0.0], [0.0, 0.0, 17.0]], "empty": ["Mo 3.17 -1.83 0.00", "Mo 1.47 0.85 0.00", "S 3.11 0.02 1.53", "S 3.11 0.02 -1.53", "Mo 4.81 0.94 0.00", "Mo -1.47 0.85 0.00", "Mo -3.22 3.69 0.00", "S -1.57 2.69 1.53", "S -1.57 2.69 -1.53", "Mo 0.00 3.67 0.00", "S 1.57 2.69 1.53", "S 1.57 2.69 -1.53", "S 0.00 5.56 1.53", "S 0.00 5.56 -1.53", "Mo 3.22 3.69 0.00", "Mo -3.17 -1.83 0.00", "S -1.54 -2.71 1.53", "S -1.54 -2.71 -1.53", "Mo 0.00 -1.69 0.00", "S 1.54 -2.71 1.53", "S 1.54 -2.71 -1.53", "Mo -4.81 0.94 0.00", "S -3.11 0.02 1.53", "S -3.11 0.02 -1.53"], "landing_from_above": ["Mo 0.00 0.62 1.43", "Mo 3.29 -1.84 0.00", "Mo 1.84 0.85 -0.08", "S 3.33 0.00 1.52", "S 3.36 -0.09 -1.67", "Mo 4.93 0.91 -0.06", "Mo -1.84 0.85 -0.08", "Mo -3.25 3.70 0.00", "S -1.61 2.68 1.56", "S -1.61 2.77 -1.53", "Mo 0.00 3.69 0.04", "S 1.61 2.68 1.56", "S 1.61 2.77 -1.53", "S 0.00 5.57 1.57", "S 0.00 5.57 -1.49", "Mo 3.25 3.70 0.00", "Mo -3.29 -1.84 0.00", "S -1.61 -2.68 1.58", "S -1.57 -2.66 -1.48", "Mo 0.00 -1.69 0.11", "S 1.61 -2.68 1.58", "S 1.57 -2.66 -1.48", "Mo -4.93 0.91 -0.06", "S -3.33 0.00 1.52", "S -3.36 -0.09 -1.67"], "top_of_the_path": ["Mo 0.00 0.97 -0.42", "Mo 3.32 -1.84 0.00", "Mo 2.18 0.89 -0.04", "S 3.48 -0.07 1.63", "S 3.55 -0.09 -1.65", "Mo 5.05 0.89 0.00", "Mo -2.18 0.89 -0.04", "Mo -3.26 3.74 -0.02", "S -1.64 2.74 1.47", "S -1.67 2.74 -1.62", "Mo 0.00 3.76 -0.05", "S 1.64 2.74 1.47", "S 1.67 2.74 -1.62", "S 0.00 5.58 1.53", "S 0.00 5.61 -1.56", "Mo 3.26 3.74 -0.03", "Mo -3.33 -1.84 0.00", "S -1.60 -2.67 1.53", "S -1.57 -2.66 -1.50", "Mo 0.00 -1.72 0.04", "S 1.60 -2.67 1.53", "S 1.57 -2.66 -1.50", "Mo -5.05 0.89 0.00", "S -3.48 -0.07 1.63", "S -3.56 -0.09 -1.65"]}, "run_times": ["relaxation with r²SCAN+rVV10 in our DFT code (3 atoms): 6 s on 8 vCPUs (AMD EPYC).", "starting structures, relaxed by the learned potential PET-MAD-S 1.6 (79 atoms): 62 s on 4 vCPUs (AMD EPYC).", "r²SCAN+rVV10 relaxations in our DFT code, with searches for lower electronic states, 21 runs (79 to 80 atoms): 144 to 645 s each on 16 vCPUs (AMD EPYC).", "a search for resting places and paths, by the learned potential PET-MAD-S 1.6 (80 atoms): 846 s on 8 vCPUs (AMD EPYC).", "r²SCAN+rVV10 climbing elastic band in our DFT code, with a search for lower electronic states at its top, 2 runs (80 atoms): 540 to 712 s each on 16 vCPUs (AMD EPYC).", "single points in our DFT code, with searches for lower electronic states, by r²SCAN+rVV10, rev-vdW-DF2, RPBE, 4 runs (1 to 80 atoms): 29 to 798 s each on 16 vCPUs (AMD EPYC).", "HSE06+rVV10 single point in our DFT code, started from r²SCAN+rVV10's, with searches for lower electronic states, 4 runs (1 to 80 atoms): 16 to 63 s each on one H200.", "single points in our DFT code, with searches for lower electronic states, by r²SCAN+rVV10 (79 atoms): 208 s on 16 vCPUs (AMD EPYC).", "r²SCAN+rVV10 relaxation of the solid metal in our DFT code (1 atoms): 9 s on 8 vCPUs (AMD EPYC)."]}